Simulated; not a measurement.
{"series": "on hydroxylated monoclinic HfO₂(-111), with 2.3 terminal OH and 2.3 bridging OH per nm²: HfCp(NMe₂)₃ binds at O–H and loses L as HL", "what_changes": "which ligand L reacts", "about": "These values are gathered from the members' own records, and the series may have further members that aren't given here. A pair of members is compared in the methods that have both. The methods disagree on it if two put it in opposite orders, each by more than any stated margin, and it's otherwise too close to tell if one is within that margin. Signs are counted likewise. A percentage is null where the mean size is within the margin. Agreement between methods doesn't show that they're right.", "quantities": [{"quantity": "the barrier from the lowest earlier minimum on the surface to the saddle, in eV", "methods_and_checks": ["Plane-wave PAW DFT on slabs in the DFT code, with no zero-point terms. A learned potential proposed the structures, r²SCAN+rVV10 converged them, and any other method is a single point on those. This sort of step missed our check against measurements. Against 4 measured apparent activation energies, of silanes with silica's OH and of water with Al–CH₃, with zero-point terms added, r²SCAN+rVV10 was off by 0.27 eV on average (31% of their mean size), and too low in 2. On the same structures the error was 0.26 eV (30%) in HSE06-D3(BJ), 0.28 eV (33%) in rev-vdW-DF2, 0.48 eV (56%) in RPBE. Of 5 differences over 0.3 eV between those cases, r²SCAN+rVV10 had the right sign in 3, and was off by 0.45 eV (55%) on average. One reference was measured in supercritical CO₂, and one is our slope through two measured rates. No barrier of a metal precursor, or on a nitride, was checked. As a rough test of energies, one molecule's ligand exchanges in r²SCAN+rVV10 released this share of a whole cycle's measured heat, which includes the film's condensation: 72% for Al₂O₃. RPBE has no dispersion term, so can put a state that dispersion binds, as it does a large adsorbed molecule, far too high. The methods' agreement is therefore also counted without it."], "members": [{"member": "Cp", "note": "Its own record lists a doubt. It counts from the gas bound at another site. Its path starts with a bond already parted, so its barrier may be only a later part's.", "r²SCAN+rVV10": 0.94, "HSE06-D3(BJ)": 0.98, "rev-vdW-DF2": 0.87, "RPBE": 1.1, "ωB97M-V": 1.16}, {"member": "NMe₂", "note": "Its own record lists a doubt. It counts from the gas bound at another site. Its path starts with a bond already parted, so its barrier may be only a later part's.", "r²SCAN+rVV10": 0.19, "HSE06-D3(BJ)": 0.18, "rev-vdW-DF2": 0.37, "RPBE": 1.28, "ωB97M-V": 0.2}], "agreement": {"margin": 0.03, "all methods but RPBE": {"on_each_member's_sign": {"agree": 2, "disagree": 0}, "on_each_pair's_order": {"agree": 1, "disagree": 0}}, "all methods": {"on_each_member's_sign": {"agree": 2, "disagree": 0}, "on_each_pair's_order": {"agree": 0, "disagree": 1}}, "HSE06-D3(BJ) against r²SCAN+rVV10": {"on_each_member's_sign": {"agree": 2, "disagree": 0}, "on_each_pair's_order": {"agree": 1, "disagree": 0}, "mean_difference": 0.015, "mean_absolute_difference_as_percent_of_the_mean_size": 4.4, "mean_absolute_difference_in_changes_between_members_as_percent_of_their_mean_size": 6.7}, "rev-vdW-DF2 against r²SCAN+rVV10": {"on_each_member's_sign": {"agree": 2, "disagree": 0}, "on_each_pair's_order": {"agree": 1, "disagree": 0}, "mean_difference": 0.055, "mean_absolute_difference_as_percent_of_the_mean_size": 22.1, "mean_absolute_difference_in_changes_between_members_as_percent_of_their_mean_size": 33.3}, "ωB97M-V against r²SCAN+rVV10": {"on_each_member's_sign": {"agree": 2, "disagree": 0}, "on_each_pair's_order": {"agree": 1, "disagree": 0}, "mean_difference": 0.115, "mean_absolute_difference_as_percent_of_the_mean_size": 20.4, "mean_absolute_difference_in_changes_between_members_as_percent_of_their_mean_size": 28.0}, "RPBE against r²SCAN+rVV10": {"on_each_member's_sign": {"agree": 2, "disagree": 0}, "on_each_pair's_order": {"agree": 0, "disagree": 1}, "mean_difference": 0.625, "mean_absolute_difference_as_percent_of_the_mean_size": 110.6, "mean_absolute_difference_in_changes_between_members_as_percent_of_their_mean_size": 124.0}}}, {"quantity": "the largest rise on the whole way from the reactants to the products, any desorption included, in eV", "methods_and_checks": ["Plane-wave PAW DFT on slabs in the DFT code, with no zero-point terms. A learned potential proposed the structures, r²SCAN+rVV10 converged them, and any other method is a single point on those. This sort of step missed our check against measurements. Against 4 measured apparent activation energies, of silanes with silica's OH and of water with Al–CH₃, with zero-point terms added, r²SCAN+rVV10 was off by 0.27 eV on average (31% of their mean size), and too low in 2. On the same structures the error was 0.26 eV (30%) in HSE06-D3(BJ), 0.28 eV (33%) in rev-vdW-DF2, 0.48 eV (56%) in RPBE. Of 5 differences over 0.3 eV between those cases, r²SCAN+rVV10 had the right sign in 3, and was off by 0.45 eV (55%) on average. One reference was measured in supercritical CO₂, and one is our slope through two measured rates. No barrier of a metal precursor, or on a nitride, was checked. As a rough test of energies, one molecule's ligand exchanges in r²SCAN+rVV10 released this share of a whole cycle's measured heat, which includes the film's condensation: 72% for Al₂O₃. RPBE has no dispersion term, so can put a state that dispersion binds, as it does a large adsorbed molecule, far too high. The methods' agreement is therefore also counted without it."], "members": [{"member": "Cp", "note": "Its own record lists a doubt. It counts from the gas bound at another site. Its path starts with a bond already parted, so its barrier may be only a later part's.", "r²SCAN+rVV10": 0.94, "HSE06-D3(BJ)": 0.98, "rev-vdW-DF2": 0.87, "RPBE": 2.29, "ωB97M-V": 1.16}, {"member": "NMe₂", "note": "Its own record lists a doubt. It counts from the gas bound at another site. Its path starts with a bond already parted, so its barrier may be only a later part's.", "r²SCAN+rVV10": 0.19, "HSE06-D3(BJ)": 0.18, "rev-vdW-DF2": 0.37, "RPBE": 2.47, "ωB97M-V": 0.2}], "agreement": {"margin": 0.03, "all methods but RPBE": {"on_each_member's_sign": {"agree": 2, "disagree": 0}, "on_each_pair's_order": {"agree": 1, "disagree": 0}}, "all methods": {"on_each_member's_sign": {"agree": 2, "disagree": 0}, "on_each_pair's_order": {"agree": 0, "disagree": 1}}, "HSE06-D3(BJ) against r²SCAN+rVV10": {"on_each_member's_sign": {"agree": 2, "disagree": 0}, "on_each_pair's_order": {"agree": 1, "disagree": 0}, "mean_difference": 0.015, "mean_absolute_difference_as_percent_of_the_mean_size": 4.4, "mean_absolute_difference_in_changes_between_members_as_percent_of_their_mean_size": 6.7}, "rev-vdW-DF2 against r²SCAN+rVV10": {"on_each_member's_sign": {"agree": 2, "disagree": 0}, "on_each_pair's_order": {"agree": 1, "disagree": 0}, "mean_difference": 0.055, "mean_absolute_difference_as_percent_of_the_mean_size": 22.1, "mean_absolute_difference_in_changes_between_members_as_percent_of_their_mean_size": 33.3}, "ωB97M-V against r²SCAN+rVV10": {"on_each_member's_sign": {"agree": 2, "disagree": 0}, "on_each_pair's_order": {"agree": 1, "disagree": 0}, "mean_difference": 0.115, "mean_absolute_difference_as_percent_of_the_mean_size": 20.4, "mean_absolute_difference_in_changes_between_members_as_percent_of_their_mean_size": 28.0}, "RPBE against r²SCAN+rVV10": {"on_each_member's_sign": {"agree": 2, "disagree": 0}, "on_each_pair's_order": {"agree": 0, "disagree": 1}, "mean_difference": 1.82, "mean_absolute_difference_as_percent_of_the_mean_size": 321.2, "mean_absolute_difference_in_changes_between_members_as_percent_of_their_mean_size": 124.0}}}, {"quantity": "the saddle's energy from the gas, in eV", "methods_and_checks": ["Plane-wave PAW DFT on slabs in the DFT code, with no zero-point terms. A learned potential proposed the structures, r²SCAN+rVV10 converged them, and any other method is a single point on those. This sort of step missed our check against measurements. Against 4 measured apparent activation energies, of silanes with silica's OH and of water with Al–CH₃, with zero-point terms added, r²SCAN+rVV10 was off by 0.27 eV on average (31% of their mean size), and too low in 2. On the same structures the error was 0.26 eV (30%) in HSE06-D3(BJ), 0.28 eV (33%) in rev-vdW-DF2, 0.48 eV (56%) in RPBE. Of 5 differences over 0.3 eV between those cases, r²SCAN+rVV10 had the right sign in 3, and was off by 0.45 eV (55%) on average. One reference was measured in supercritical CO₂, and one is our slope through two measured rates. No barrier of a metal precursor, or on a nitride, was checked. As a rough test of energies, one molecule's ligand exchanges in r²SCAN+rVV10 released this share of a whole cycle's measured heat, which includes the film's condensation: 72% for Al₂O₃. RPBE has no dispersion term, so can put a state that dispersion binds, as it does a large adsorbed molecule, far too high. The methods' agreement is therefore also counted without it."], "members": [{"member": "Cp", "note": "Its own record lists a doubt. Its path starts with a bond already parted, so its barrier may be only a later part's.", "r²SCAN+rVV10": -0.56, "HSE06-D3(BJ)": -0.66, "rev-vdW-DF2": -0.19, "RPBE": 2.29, "ωB97M-V": -0.48}, {"member": "NMe₂", "note": "Its own record lists a doubt. Its path starts with a bond already parted, so its barrier may be only a later part's.", "r²SCAN+rVV10": -1.3, "HSE06-D3(BJ)": -1.46, "rev-vdW-DF2": -0.7, "RPBE": 2.47, "ωB97M-V": -1.44}], "agreement": {"margin": 0.03, "all methods but RPBE": {"on_each_member's_sign": {"agree": 2, "disagree": 0}, "on_each_pair's_order": {"agree": 1, "disagree": 0}}, "all methods": {"on_each_member's_sign": {"agree": 0, "disagree": 2}, "on_each_pair's_order": {"agree": 0, "disagree": 1}}, "HSE06-D3(BJ) against r²SCAN+rVV10": {"on_each_member's_sign": {"agree": 2, "disagree": 0}, "on_each_pair's_order": {"agree": 1, "disagree": 0}, "mean_difference": -0.13, "mean_absolute_difference_as_percent_of_the_mean_size": 14.0, "mean_absolute_difference_in_changes_between_members_as_percent_of_their_mean_size": 8.1}, "rev-vdW-DF2 against r²SCAN+rVV10": {"on_each_member's_sign": {"agree": 2, "disagree": 0}, "on_each_pair's_order": {"agree": 1, "disagree": 0}, "mean_difference": 0.485, "mean_absolute_difference_as_percent_of_the_mean_size": 52.2, "mean_absolute_difference_in_changes_between_members_as_percent_of_their_mean_size": 31.1}, "ωB97M-V against r²SCAN+rVV10": {"on_each_member's_sign": {"agree": 2, "disagree": 0}, "on_each_pair's_order": {"agree": 1, "disagree": 0}, "mean_difference": -0.03, "mean_absolute_difference_as_percent_of_the_mean_size": 11.8, "mean_absolute_difference_in_changes_between_members_as_percent_of_their_mean_size": 29.7}, "RPBE against r²SCAN+rVV10": {"on_each_member's_sign": {"agree": 0, "disagree": 2}, "on_each_pair's_order": {"agree": 0, "disagree": 1}, "mean_difference": 3.31, "mean_absolute_difference_as_percent_of_the_mean_size": 355.9, "mean_absolute_difference_in_changes_between_members_as_percent_of_their_mean_size": 124.3}}}, {"quantity": "the adsorption energy, in eV", "methods_and_checks": ["Plane-wave PAW DFT on slabs in the DFT code, with no zero-point terms. A learned potential proposed the structures, r²SCAN+rVV10 converged them, and any other method is a single point on those. This sort of step missed our check against measurements. Against 4 measured apparent activation energies, of silanes with silica's OH and of water with Al–CH₃, with zero-point terms added, r²SCAN+rVV10 was off by 0.27 eV on average (31% of their mean size), and too low in 2. On the same structures the error was 0.26 eV (30%) in HSE06-D3(BJ), 0.28 eV (33%) in rev-vdW-DF2, 0.48 eV (56%) in RPBE. Of 5 differences over 0.3 eV between those cases, r²SCAN+rVV10 had the right sign in 3, and was off by 0.45 eV (55%) on average. One reference was measured in supercritical CO₂, and one is our slope through two measured rates. No barrier of a metal precursor, or on a nitride, was checked. As a rough test of energies, one molecule's ligand exchanges in r²SCAN+rVV10 released this share of a whole cycle's measured heat, which includes the film's condensation: 72% for Al₂O₃. RPBE has no dispersion term, so can put a state that dispersion binds, as it does a large adsorbed molecule, far too high. The methods' agreement is therefore also counted without it."], "members": [{"member": "Cp", "note": "Its own record lists a doubt. Its path starts with a bond already parted, so its barrier may be only a later part's.", "r²SCAN+rVV10": -1.5, "HSE06-D3(BJ)": -1.64, "rev-vdW-DF2": -1.07, "RPBE": 1.19, "ωB97M-V": -1.64}, {"member": "NMe₂", "note": "Its own record lists a doubt. Its path starts with a bond already parted, so its barrier may be only a later part's.", "r²SCAN+rVV10": -1.5, "HSE06-D3(BJ)": -1.64, "rev-vdW-DF2": -1.07, "RPBE": 1.19, "ωB97M-V": -1.64}], "agreement": {"margin": 0.03, "all methods but RPBE": {"on_each_member's_sign": {"agree": 2, "disagree": 0}, "on_each_pair's_order": {"agree": 0, "disagree": 0, "too_close_to_tell": 1}}, "all methods": {"on_each_member's_sign": {"agree": 0, "disagree": 2}, "on_each_pair's_order": {"agree": 0, "disagree": 0, "too_close_to_tell": 1}}, "HSE06-D3(BJ) against r²SCAN+rVV10": {"on_each_member's_sign": {"agree": 2, "disagree": 0}, "on_each_pair's_order": {"agree": 0, "disagree": 0, "too_close_to_tell": 1}, "mean_difference": -0.14, "mean_absolute_difference_as_percent_of_the_mean_size": 9.3, "mean_absolute_difference_in_changes_between_members_as_percent_of_their_mean_size": null}, "rev-vdW-DF2 against r²SCAN+rVV10": {"on_each_member's_sign": {"agree": 2, "disagree": 0}, "on_each_pair's_order": {"agree": 0, "disagree": 0, "too_close_to_tell": 1}, "mean_difference": 0.43, "mean_absolute_difference_as_percent_of_the_mean_size": 28.7, "mean_absolute_difference_in_changes_between_members_as_percent_of_their_mean_size": null}, "ωB97M-V against r²SCAN+rVV10": {"on_each_member's_sign": {"agree": 2, "disagree": 0}, "on_each_pair's_order": {"agree": 0, "disagree": 0, "too_close_to_tell": 1}, "mean_difference": -0.14, "mean_absolute_difference_as_percent_of_the_mean_size": 9.3, "mean_absolute_difference_in_changes_between_members_as_percent_of_their_mean_size": null}, "RPBE against r²SCAN+rVV10": {"on_each_member's_sign": {"agree": 0, "disagree": 2}, "on_each_pair's_order": {"agree": 0, "disagree": 0, "too_close_to_tell": 1}, "mean_difference": 2.69, "mean_absolute_difference_as_percent_of_the_mean_size": 179.3, "mean_absolute_difference_in_changes_between_members_as_percent_of_their_mean_size": null}}}, {"quantity": "the reaction energy, in eV", "methods_and_checks": ["Plane-wave PAW DFT on slabs in the DFT code, with no zero-point terms. A learned potential proposed the structures, r²SCAN+rVV10 converged them, and any other method is a single point on those. This sort of step missed our check against measurements. Against 4 measured apparent activation energies, of silanes with silica's OH and of water with Al–CH₃, with zero-point terms added, r²SCAN+rVV10 was off by 0.27 eV on average (31% of their mean size), and too low in 2. On the same structures the error was 0.26 eV (30%) in HSE06-D3(BJ), 0.28 eV (33%) in rev-vdW-DF2, 0.48 eV (56%) in RPBE. Of 5 differences over 0.3 eV between those cases, r²SCAN+rVV10 had the right sign in 3, and was off by 0.45 eV (55%) on average. One reference was measured in supercritical CO₂, and one is our slope through two measured rates. No barrier of a metal precursor, or on a nitride, was checked. As a rough test of energies, one molecule's ligand exchanges in r²SCAN+rVV10 released this share of a whole cycle's measured heat, which includes the film's condensation: 72% for Al₂O₃. RPBE has no dispersion term, so can put a state that dispersion binds, as it does a large adsorbed molecule, far too high. The methods' agreement is therefore also counted without it."], "members": [{"member": "Cp", "note": "Its own record lists a doubt. Its path starts with a bond already parted, so its barrier may be only a later part's.", "r²SCAN+rVV10": -2.63, "HSE06-D3(BJ)": -2.82, "rev-vdW-DF2": -2.21, "RPBE": -0.44, "ωB97M-V": -2.78}, {"member": "NMe₂", "note": "Its own record lists a doubt. Its path starts with a bond already parted, so its barrier may be only a later part's.", "r²SCAN+rVV10": -3.12, "HSE06-D3(BJ)": -3.31, "rev-vdW-DF2": -2.57, "RPBE": -0.43, "ωB97M-V": -3.35}], "agreement": {"margin": 0.03, "all methods but RPBE": {"on_each_member's_sign": {"agree": 2, "disagree": 0}, "on_each_pair's_order": {"agree": 1, "disagree": 0}}, "all methods": {"on_each_member's_sign": {"agree": 2, "disagree": 0}, "on_each_pair's_order": {"agree": 0, "disagree": 0, "too_close_to_tell": 1}}, "HSE06-D3(BJ) against r²SCAN+rVV10": {"on_each_member's_sign": {"agree": 2, "disagree": 0}, "on_each_pair's_order": {"agree": 1, "disagree": 0}, "mean_difference": -0.19, "mean_absolute_difference_as_percent_of_the_mean_size": 6.6, "mean_absolute_difference_in_changes_between_members_as_percent_of_their_mean_size": 0.0}, "rev-vdW-DF2 against r²SCAN+rVV10": {"on_each_member's_sign": {"agree": 2, "disagree": 0}, "on_each_pair's_order": {"agree": 1, "disagree": 0}, "mean_difference": 0.485, "mean_absolute_difference_as_percent_of_the_mean_size": 16.9, "mean_absolute_difference_in_changes_between_members_as_percent_of_their_mean_size": 26.5}, "ωB97M-V against r²SCAN+rVV10": {"on_each_member's_sign": {"agree": 2, "disagree": 0}, "on_each_pair's_order": {"agree": 1, "disagree": 0}, "mean_difference": -0.19, "mean_absolute_difference_as_percent_of_the_mean_size": 6.6, "mean_absolute_difference_in_changes_between_members_as_percent_of_their_mean_size": 16.3}, "RPBE against r²SCAN+rVV10": {"on_each_member's_sign": {"agree": 2, "disagree": 0}, "on_each_pair's_order": {"agree": 0, "disagree": 0, "too_close_to_tell": 1}, "mean_difference": 2.44, "mean_absolute_difference_as_percent_of_the_mean_size": 84.9, "mean_absolute_difference_in_changes_between_members_as_percent_of_their_mean_size": 102.0}}}]}